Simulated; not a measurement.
{"formula": "Mg2Mn2Ta2O9", "space_group": "P-3c1", "property": "band gap", "method": {"name": "HSE06, without phonons or spin–orbit coupling, but for the values that name the coupling", "program": "dft", "known_error": "In our tests on 44 magnetic insulators of 3d metals, HSE06 missed the measured gap, mostly an edge of absorption, by 0.7 eV on average, and was usually too wide."}, "notes": ["Excitations within a partly filled d shell can absorb light far below this gap.", "That is with the moments along c, and is only an estimate, since a magnet's band edges may be other states in the two methods.", "The remaining notes are on the crystal's structure and ground state.", "r²SCAN+U can choose the wrong magnetic order, or give one to a crystal that really has none."], "values": {"band_gap_eV": 4.31, "gap_type": "indirect", "valence_top_at": "K", "conduction_bottom_at": "Γ", "least_direct_gap_eV": 4.56, "least_direct_gap_at": "Γ", "band_gap_with_spin_orbit_eV": 4.28, "sizes_of_the_largest_moments_within_atomic_spheres_μB": {"Mn": 4.21}}, "structure": {"cell": {"a": 5.226, "c": 14.313}, "sites": [["Mg", "4d", "1/3", "2/3", 0.1907], ["Mn", "4d", "1/3", "2/3", 0.4794], ["Ta", "4c", 0, 0, 0.1456], ["O", "6f", 0.288, 0, 0.25], ["O", "12g", 0.0359, 0.3442, 0.5882]], "relaxed_in": "r²SCAN+U (U = 1.7 eV on Mn)", "starting_structure": "a calculated one from the Materials Project"}, "ground_state": {"method": "r²SCAN+U", "program": "dft", "energy_above_hull_meV_per_atom": 0, "band_gap_eV": 3.36, "band_gap_with_spin_orbit_eV": 3.33, "magnetic_order": "antiferromagnetic"}, "notes_on_the_results": {"notes": ["The gap with spin–orbit coupling is HSE06's, less the 0.03 eV that the coupling takes from the gap in r²SCAN+U on this structure."]}, "run_times": {"this_property": ["HSE06 single point with band energies (30 atoms, 36 k-points, bands at 5 k-points, spin-polarised): 2.6 min on 16 vCPUs (AMD EPYC)."]}}